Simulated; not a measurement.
{"formula": "LaNiPdSi2", "space_group": "I-4m2", "property": "surface energy and work function", "of": {"face": "(0 0 1)", "termination": "half a plane of La, with Si at 1.24 Å beneath it as cut"}, "method": {"name": "r²SCAN on a slab", "program": "dft", "known_error": "In our r²SCAN tests, work functions were 0.2 eV too low on average and up to 0.7 (37 faces of 16 crystals), and five elements' mean surface energies within 21% of measurement; compounds' are untested."}, "notes": ["The slab has no spin, so any moment that Ni would take up at the face is left out.", "The surface stress is rough: in our test on one face of a metal, it went from 0.8 to 1.9 N/m with the mesh and the thickness.", "The cut leaves half of one plane on each side, and a face that ends in a whole plane can have very different values.", "The cut breaks 22.6 La–Si (3.22 Å), 11.3 La–Ni (3.23 Å), 11.3 La–Pd (3.23 Å) and 5.7 Si–Si (2.49 Å) bonds per nm², for the two new faces together.", "The slab is bare and stoichiometric. A learned potential (PET-OMat) chose its cut and starting positions, from which r²SCAN relaxed it. A reconstruction may have been missed, and no other thickness was tried."], "values": {"surface_energy_J_per_m2": 1.55, "work_function_eV": 2.0, "tensile_surface_stress_averaged_over_directions_N_per_m": 1.4, "outer_atoms_move_out_from_slab_middle_A": {"La": -0.26}}, "structure": {"cell": {"a": 4.206, "c": 9.8}, "sites": [["La", "2a", 0, 0, 0], ["Ni", "2c", 0, 0.5, 0.25], ["Pd", "2d", 0, 0.5, 0.75], ["Si", "4e", 0, 0, 0.3731]], "relaxed_in": "r²SCAN", "starting_structure": "a calculated one from the Alexandria database", "slab": {"atoms": 30, "thickness_A": 14.7, "surface_cell": {"a": 5.95, "b": 5.95, "gamma": 90.0}}}, "ground_state": {"method": "r²SCAN", "program": "dft", "energy_above_hull_meV_per_atom": 32, "magnetic_order": "none"}, "notes_on_the_results": {"notes": ["Another cut of this face gives 1.49 J/m², as the mean of its two sides.", "Another cut of this face gives 1.51 J/m², as the mean of its two sides."]}, "run_times": {"this_property": ["The learned potential PET-OMat, first guess at the structure, which DFT may not use (5 atoms): 11 s on 4 vCPUs (AMD EPYC).", "The learned potential PET-OMat, screening and relaxations of candidate slabs, 3 runs (at most 112 atoms): from 25 s (1 face) to 2.7 min (13 faces) on 16 vCPUs (AMD EPYC), summing to 3.6 min.", "r²SCAN relaxation in a fixed cell, 6 runs (cell with vacuum): from 39 s (15 atoms, 81 k-points, 5 steps) to 2.0 min (30 atoms, 45 k-points, 5 steps) on 16 vCPUs, summing to 7.0 min.", "r²SCAN single point, 9 runs: from 26 s (20 atoms, 169 k-points, cell with vacuum) to 3.0 min (40 atoms, 70 k-points, cell with vacuum) on 16 vCPUs, summing to 13 min.", "r²SCAN single point, 3 runs (5 atoms): from 1.8 min to 2.9 min (both of those: 2,366 k-points) on 4 vCPUs (Intel Xeon), summing to 6.7 min.", "Together these used 6.7 vCPU-hours.", "These runs were for 6 cuts of its faces together."]}}